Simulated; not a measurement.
{"formula": "LaGd2Mg3CdIn2", "space_group": "Amm2", "property": "Bader charges", "method": {"name": "r²SCAN, with Bader's analysis of the density", "program": "our DFT code", "known_error": "In our tests on over 100 crystals, our DFT code's and VASP's mean charges of an element differed by 0.01 e in the median, and by about 0.3 e at most, in perchlorates, where our DFT code's match a calculation with all the electrons."}, "notes": ["A Bader charge is not an oxidation state: in a salt it's usually smaller, and in an alloy it also counts how the atoms share the space.", "Our own script averages the atoms' charges, and gives any maximum of the density on a bond between two like atoms of a non-metal or metalloid to those atoms.", "Electrons between the atoms, as in an electride, count as an atom's unless the density has a maximum there.", "The remaining notes are on the crystal's structure and ground state.", "r²SCAN can choose the wrong magnetic order in a metal."], "structure": {"cell": {"a": 4.733, "b": 13.386, "c": 7.588}, "sites": [["La", "2a", 0, 0, 0], ["Gd", "4d", 0, 0.2123, 0.3661], ["Mg", "2b", 0.5, 0, 0.3358], ["Mg", "4e", 0.5, 0.1199, 0.6937], ["Cd", "2a", 0, 0, 0.5639], ["In", "4e", 0.5, 0.1705, 0.0782]], "relaxed_in": "r²SCAN", "starting_structure": "a calculated one from the Open Quantum Materials Database"}, "values": {"mean_charges_e": {"La": 1.26, "Gd": 1.32, "Mg": 1.24, "Cd": -2.84, "In": -2.38}, "mean_basin_volumes_Å3": {"La": 26.3, "Gd": 22.6, "Mg": 10.1, "Cd": 49.2, "In": 44.6}}, "ground_state": {"method": "r²SCAN", "program": "our DFT code", "energy_above_hull_meV_per_atom": 0, "magnetic_order": "antiferromagnetic"}, "run_times": {"this_property": ["Our DFT code, r²SCAN single point with Bader charges (18 atoms, 192 k-points, spin-polarised): 64 s on 16 vCPUs (AMD EPYC)."]}}